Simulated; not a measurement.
{"formula": "Cs2AgPdCl5", "space_group": "P4/mmm", "property": "refractive index and optical absorption", "method": {"name": "r²SCAN+rVV10 by independent particles, moved to HSE06's gap, without excitons, local fields, phonons or spin–orbit coupling", "program": "dft", "known_error": "In our tests on 54 crystals with direct gaps over 1.2 eV, it missed the refractive index measured below the gap by 3% on average, while Abbe numbers were about a quarter too high, and absorption near the edge was often only half the measured."}, "notes": ["The onsets share the error of HSE06's gap. We have no test on such crystals, and in our tests on nine compounds of Pd, Pt or Ir without moments, none an oxide, fluoride or chloride, HSE06 missed the measured gap by 0.3 eV on average, either way.", "The remaining notes are on the crystal's structure and ground state.", "r²SCAN+rVV10 puts Cu's and Ag's filled d levels too high, so such a compound's gap is typically 1 to 2 eV too narrow, and can close."], "structure": {"cell": {"a": 7.259, "c": 4.954}, "sites": [["Cs", "2e", 0, 0.5, 0.5], ["Ag", "1a", 0, 0, 0], ["Pd", "1c", 0.5, 0.5, 0], ["Cl", "1b", 0, 0, 0.5], ["Cl", "4j", 0.2736, 0.2736, 0]], "relaxed_in": "r²SCAN+rVV10", "starting_structure": "a calculated one from the Open Quantum Materials Database"}, "values": {"refractive_index_at_long_wavelengths": 2.06, "electronic_permittivity": 4.23, "refractive_index_at_589_nm": 2.44, "refractive_index_at_589_nm_by_polarisation": {"across c": 2.66, "along c": 1.91}, "birefringence_at_long_wavelengths": 0.34, "birefringence_at_589_nm": 0.755, "abbe_number": null, "onset_of_direct_absorption_at_1_per_μm_eV": 2.18, "onset_above_band_gap_eV": 0.68, "onset_of_direct_absorption_at_10_per_μm_eV": 2.43, "direct_absorption_at_589_nm_per_μm": 0, "efficiency_of_an_ideal_solar_cell_0.5_μm_thick_by_direct_absorption_percent": 11.9}, "ground_state": {"method": "r²SCAN+rVV10", "program": "dft", "energy_above_hull_meV_per_atom": 0, "magnetic_order": "none"}, "notes_on_the_results": {"notes": ["Every transition is moved up by 0.90 eV, which makes the least direct gap 2.18 eV, as in HSE06. The band gap in HSE06 is 1.50 eV, and without phonons nothing is absorbed between the two.", "The transition across r²SCAN+rVV10's least direct gap, at R, is allowed: its Kane energy 2|p|²/m is 2.18 eV, as a mean over polarisations (3.3 across c and 0.00 along c).", "Some polarisation reaches 1 per μm at 2.18 eV, and at 2.57 eV all of them do, a spread of 0.39 eV. By axis, it is first reached at 2.18 eV across c and 2.57 eV along c.", "Up to 9 eV, the mean ε₂, smoothed by 0.1 eV, has peaks of 3.6 at 2.8 eV, 4.6 at 3.5 eV and 3.2 at 6.4 eV.", "The mean index rises by 0.2139 from 656 to 486 nm, for an Abbe number of 6.8, which doesn't count, since the crystal absorbs at or near those wavelengths.", "Sunlight (AM1.5G) offers 29.0 mA/cm² above the band gap of 1.50 eV, of which a film 500 nm thick on a mirror, with no reflection at its front, absorbs 11.0 by direct transitions. With only the radiative loss of a perfect absorber with that gap, a film's efficiency would be 11.9%. With so indirect a gap a real film also absorbs with a phonon's help, as silicon does, and could be far more efficient."]}, "run_times": {"this_property": ["HSE06 single point with band energies (9 atoms, 54 k-points, bands at 3 k-points): 17 s on 16 vCPUs (AMD EPYC).", "r²SCAN+rVV10 single point with independent-particle optics (9 atoms, 175 k-points, 97 bands, k·p interpolation between the k-points): 58 s on 4 vCPUs (Intel Xeon).", "r²SCAN+rVV10 single point with independent-particle optics (9 atoms, 175 k-points, 1 k-point for the optics, 20 empty bands): 18 s on 4 vCPUs (AMD EPYC).", "Together these used 9.6 vCPU-minutes."]}}